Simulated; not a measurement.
{"formula": "YScO3", "space_group": "R-3", "property": "quasiparticle band gap", "method": {"name": "G₀W₀ from r²SCAN, without phonons or spin–orbit coupling, but for the values that name the coupling", "program": "dft", "known_error": "In our tests on 25 oxides such as SnO₂, CaO and LaAlO₃, G₀W₀ from r²SCAN missed 12 measured band gaps by 0.4 eV on average, either way, and lay 0.3 above 13 edges of absorption."}, "notes": ["The quasiparticles' weights and the gaps between the same states are interpolated between the mesh's points, where other states can leak into them, and so are only rough.", "For the gap with spin–orbit coupling, each band edge is moved as the coupling moves it in r²SCAN.", "Excitons absorb light below this gap: by some tens of meV in a covalent semiconductor, by up to several tenths of an eV in an oxide, and by 1 to 4 eV where molecular ions or separate groups, such as NO₂⁻ or VO₄³⁻, hold them.", "The DFT code gives the quasiparticle levels, and our own scripts extrapolate them in plane waves and k-points and interpolate them onto a denser mesh of k-points.", "Coordinates of k are in the reciprocal axes of the conventional cell."], "caution": "Some of these results are doubtful; see the notes after them.", "structure": {"cell": {"a": 5.542, "c": 14.709}, "sites": [["Y", "6c", 0, 0, 0.1376], ["Sc", "6c", 0, 0, 0.3521], ["O", "18f", 0.0211, 0.3056, 0.253]], "relaxed_in": "r²SCAN", "starting_structure": "a calculated one from the Open Quantum Materials Database"}, "values": {"band_gap_eV": 6.97, "gap_type": "indirect, but nearly direct", "valence_top_at": "near k = (0.08, 0.33, 0)", "conduction_bottom_at": "Γ", "least_direct_gap_eV": 7.02, "least_direct_gap_at": "Γ", "numerical_error_eV": 0.09, "quasiparticle_weight_at_valence_top": 0.77, "quasiparticle_weight_at_conduction_bottom": 0.82, "gap_between_the_same_states_in_r²SCAN_eV": 5.21, "gap_between_the_same_states_with_bare_exchange_eV": 15.7, "band_gap_with_spin_orbit_eV": 6.97, "least_direct_gap_with_spin_orbit_eV": 7.01}, "measured": ["Measured on YScO3 (amorphous): band gap 6.0 eV (film).", "Measured on YScO3 (phase not stated): band gap 5.8 eV (film, co-sputtered on Ge)."], "ground_state": {"method": "r²SCAN", "program": "dft", "energy_above_hull_meV_per_atom": 61, "band_gap_eV": 5.01, "magnetic_order": "none"}, "notes_on_the_results": {"notes": ["Those differ slightly, which adds to the error of any difference between the runs, and can by itself fail a check.", "Other k-points, in another valley or along a flat band, lie so near an edge in energy that whether the gap is direct is too close to tell. Taken at face value, the valence band is 0.04 eV lower at the zone-boundary point k = (0.5, 0, 0.5) than at a point near k = (0.08, 0.33, 0), and the conduction band is 0.05 eV higher at a point near k = (0.36, 0.25, 0.44) than at Γ.", "In r²SCAN the conduction-band bottom is at a point near k = (0.37, 0.24, 0.51), where G₀W₀'s band is too near its own bottom to tell which is lower.", "In r²SCAN, G₀W₀'s two edge states come out about 0.2 eV farther apart than r²SCAN's own band edges, either because they are other states or because their levels are interpolated.", "On 50 k-points, with the screening and the empty bands cut off at 100 eV, G₀W₀'s gap is an unconverged 6.52 eV. Extrapolating the mesh, from 16 and 50 points, changes that by 0.00 eV. Extrapolating the basis, by runs with harder PAW files and cutoffs of up to 260 eV on a coarser mesh, and by a remainder that is fitted to higher cutoffs in small cells, changes it by +0.45 eV. An edge lies between the mesh's points, where the correction is interpolated. The numerical error is about ±0.09 eV, mostly from the basis.", "Spin–orbit coupling changes r²SCAN's gap by under 0.02 eV.", "The remaining notes are on the crystal's structure and ground state.", "Another structure of this formula, one from the Materials Project in space group Pnma, lies 46 meV per atom below the crystal."]}, "run_times": {"this_property": ["G₀W₀@r²SCAN quasiparticle energies with their ground state, 3 runs (10 atoms, 336 bands, 100 eV screening cutoff): from 8 s (4 k-points) to 46 s (50 k-points) on 4 vCPUs (AMD EPYC), summing to 67 s.", "G₀W₀@r²SCAN quasiparticle energies with their ground state, 3 runs (10 atoms, 4 k-points): from 38 s (359 bands, 105 eV screening cutoff) to 3.3 min (1,281 bands, 260 eV screening cutoff) on 4 vCPUs (AMD EPYC), summing to 5.1 min.", "r²SCAN single point with band energies, 2 runs (10 atoms, 4×4×4 k-mesh): 5 s (bands at 5 k-points) and 6 s (bands at 8 k-points) on 4 vCPUs (AMD EPYC).", "r²SCAN+SOC single point with band energies (10 atoms, 4×4×4 k-mesh, with a search for the band edges over many further k-points): 7 s on 16 vCPUs (AMD EPYC).", "Together these used 27 vCPU-minutes."]}}